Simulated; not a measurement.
{"formula": "Sc4AgZn3", "space_group": "R-3m", "property": "plasma frequency and Fermi velocity", "method": {"name": "r²SCAN", "program": "The DFT code and BoltzTraP2 26.3.1", "known_error": "In our tests on 28 metals, its plasma frequencies missed the measured ones by 13% in the median and were mostly too high, most of all in the magnets Fe and FeSn, at 1.7 and 2.6 times the measured."}, "notes": ["BoltzTraP2 interpolated the bands from 396 irreducible k-points. The sums over the Fermi surface are at 300 K, without spin–orbit coupling. The plasma frequency is Drude's, unscreened. All electrons are taken to have one mean free path λ, which isn't calculated. Correlations that make electrons heavier are left out."], "structure": {"cell": {"a": 4.742, "c": 23.238}, "sites": [["Sc", "6c", 0, 0, 0.1268], ["Sc", "6c", 0, 0, 0.3767], ["Ag", "3a", 0, 0, 0], ["Zn", "3b", 0, 0, 0.5], ["Zn", "6c", 0, 0, 0.2498]], "relaxed_in": "r²SCAN", "starting_structure": "a calculated one from the Alexandria database"}, "values": {"plasma_frequency_eV": 4.05, "rms_fermi_velocity_1e5_m_per_s": 4.03, "resistivity_times_mean_free_path_1e-16_ohm_m2": 12.8, "lowest_plasma_frequency_eV": 3.88, "highest_plasma_frequency_eV": 4.14, "resistivity_times_mean_free_path_along_best_axis_1e-16_ohm_m2": 12.4, "resistivity_times_mean_free_path_along_worst_axis_1e-16_ohm_m2": 13.9}, "ground_state": {"method": "r²SCAN", "program": "dft", "energy_above_hull_meV_per_atom": 5, "magnetic_order": "none"}, "notes_on_the_results": {"notes": ["The plasma frequency is 4.14 eV in the ab plane and 3.88 along c, with a root mean square of 4.05. On their own k-mesh, these sums have 0.73 states per eV and atom at the Fermi level.", "The resistivity times λ is 12.4 × 10⁻¹⁶ Ω m² in the ab plane and 13.9 along c, with a harmonic mean of 12.8."]}, "run_times": {"this_property": ["r²SCAN single point with band energies, 2 runs (8 atoms, 338 k-points): 11 s (bands at 58 k-points) and 17 s (bands at 144 k-points) on 4 vCPUs (AMD EPYC).", "r²SCAN single point with band energies, 3 runs (8 atoms, 338 k-points): from 10 s (bands at 320 k-points) to 11 s (bands at 396 k-points) on 16 vCPUs (AMD EPYC), summing to 32 s.", "BoltzTraP2, band interpolation and Boltzmann transport, 3 runs (8 atoms, 6 bands): from 4 s (58 irreducible k-points) to 6 s (396 irreducible k-points) on 4 vCPUs (Intel Xeon), summing to 15 s.", "Together these used 11 vCPU-minutes."]}}